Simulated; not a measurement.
{"what": "The passage of one Cr atom through monolayer 1T-ZrS₂ with two S vacancies, one in each face and as close as they can be.", "series": ["Metals through monolayer 1T-ZrS₂ with two S vacancies, one in each face and as close as they can be (the metal changes)", "Cr through openings in monolayer 1T-ZrS₂ (the opening changes)", "Cr through sheets with two chalcogen vacancies, one in each face and as close as they can be (the sheet changes)"], "method": "Plane-wave PAW DFT in our DFT code, with a smooth cutoff about 480 eV, Gaussian smearing of 0.01 eV, a dipole correction and a search for lower electronic states at each minimum and top. Structures, and every value that names no other method, are from r²SCAN+rVV10 on Γ alone, at its own lattice constant. The values of HSE06+rVV10, rev-vdW-DF2, RPBE are single points at those structures, and not their own minima or saddles. HSE06's rVV10 has our DFT code's own fitted damping. RPBE has no dispersion. Each value under energies includes the change that r²SCAN+rVV10 gave on a Γ-centred 3×3 k-mesh. The periodic cell is neutral, with one guest, and the sheet free-standing, with no substrate, metal film or field. Energies are static, with no zero-point or thermal terms, and with collinear spin and no spin–orbit coupling.", "search": "The learned potential PET-MAD-S 1.6 proposed the structures: it dropped the atom on up to ten spots of each face (or of one, where they're alike) and put it at 16 random places in the sheet, all within 3.4 Å of the defect's middle, and relaxed 15 ways through, of which 3 had their minima relaxed in DFT. The minima and tops given here were then relaxed in r²SCAN+rVV10, with every atom free and the cell fixed, the tops by a climbing elastic band. The atom was also dropped into the widest channel, and straight over the potential's best landing, in r²SCAN+rVV10 itself. The path is the lowest over all those hops, which may be joined through copies by symmetry. Hops that looked far lower than the highest weren't climbed. No path was tried on which the atom stays behind in place of one of the sheet's, so a lower route may exist. The landings and the path were chosen on the coarser k-mesh. In choosing the deepest minimum, three more within 0.15 eV of the lowest were also compared on the finer one.", "lab_check": "The barriers are unchecked, as we found no measured one for a metal's passage through a known opening. Against related measurements, mostly on supported sheets or bulk crystals, r²SCAN+rVV10 missed two of our marks. Taking a top under the free atom's energy plus 0.3 eV as passable, it gave 4 of 5 reported outcomes (3 of them inferred with DFT's help), but not the only one that was blocked, Au at bilayer silica. For K on graphene it gave a binding 46% (0.46 eV) stronger, and a height just over 7% lower, than those on graphite, against marks of 25% and 7%. It met our marks on 6 bond lengths in graphene's holes (1.2% off on average; 4 are EXAFS fits of N-doped carbon powders) and on adatoms' sites and magnetism (5 of 6 right, but not Co's site).", "known_errors": "The search can miss a lower path or minimum. A second one, with other random starts and twice the effort, moved 5 of 58 random cases' barriers by over 0.1 eV: one down by 0.4 eV (53%), and four up by 8 to 14%. Another learned potential led DFT to a barrier over 0.1 eV lower in 2 of 27 (by 4 to 5%), and to such a deeper minimum in 1 of 28 (by 7% of its binding). Cells about twice as large moved 10 barriers by 0.05 eV on average (1.5% of their mean, but 45% of the smallest), and their binding energies by up to 7%, though the cases that depend most on the k-mesh weren't among them. In 4 cases VASP, on the same structures, differed by up to 0.02 eV in the barrier (at most 8%) and up to 0.13 eV in the binding energy (29% of that one).", "definitions": "A minimum counts if the guest has pulled none of the sheet's atoms from its place and lies within 4.2 Å of the defect's axis, or else only where no other was found. A landing is the lowest such one that an atom dropped from that side relaxed into, which can lie within the sheet, or at which the proposed paths stopped at over 1.9 Å from the middle on that side, if the way from there has the same top. A barrier is the path's top over that landing, so it leaves out the energy to get away again afterwards. The binding energy is the free atom's and the empty sheet's, less that of the deepest minimum that counts, which needn't lie on the path. A height is over the sheet's middle plane, as that lies about the atom. The solid metal is antiferromagnetic bcc Cr.", "empty_sheet": {"cell": "Zr16S30", "unstrained_lattice_constant_A": 3.678, "faces_are_alike": true, "widest_straight_channel_radius_to_the_nuclei_A": 2.24, "cell_moment_muB": {"r²SCAN+rVV10": 2.0, "HSE06+rVV10": 2.0, "rev-vdW-DF2": 2.0, "RPBE": 2.0}, "about_the_moments": "On the finer k-mesh r²SCAN+rVV10 gives the cell 2.22 μB, so these moments, and the splitting of any levels, come partly from the coarser one.", "highest_filled_and_lowest_empty_level_from_the_upper_vacuum_eV": {"r²SCAN+rVV10": [-5.22, -5.12], "HSE06+rVV10": [-5.25, -4.98]}, "about": "This is the lowest form that was found from starts near the plain cut. One whose atoms have hopped to other sites could be lower.", "largest_move_as_the_opening_relaxed_A": 0.41}, "free_atom_moment_muB": {"r²SCAN+rVV10": 6.0, "HSE06+rVV10": 6.0, "rev-vdW-DF2": 6.0, "RPBE": 6.0}, "energies": {"barrier_from_above_eV": {"r²SCAN+rVV10": 1.48, "HSE06+rVV10": 1.39, "rev-vdW-DF2": 1.05, "RPBE": 1.15}, "binding_energy_eV": {"r²SCAN+rVV10": 2.75, "HSE06+rVV10": 2.56, "rev-vdW-DF2": 2.8, "RPBE": 2.25}, "top_over_the_free_atom_eV": {"r²SCAN+rVV10": -1.27, "HSE06+rVV10": -1.17, "rev-vdW-DF2": -1.75, "RPBE": -1.1}, "deepest_minimum_over_the_solid_metal_eV": {"r²SCAN+rVV10": 1.0}, "top_over_the_solid_metal_eV": {"r²SCAN+rVV10": 2.48}, "deepest_minimum_over_an_adatom_on_the_perfect_sheet_eV": {"r²SCAN+rVV10": 0.02, "HSE06+rVV10": -0.06, "rev-vdW-DF2": 0.21, "RPBE": 0.23}, "top_over_an_adatom_on_the_perfect_sheet_eV": {"r²SCAN+rVV10": 1.5, "HSE06+rVV10": 1.33, "rev-vdW-DF2": 1.26, "RPBE": 1.37}}, "agreement": {"barrier_from_above": "The 4 functionals span 0.43 eV (29% of r²SCAN+rVV10's value), and agree on the sign.", "binding_energy": "The 4 functionals span 0.55 eV (20% of r²SCAN+rVV10's value), and agree on the sign.", "top_over_the_free_atom": "The 4 functionals span 0.65 eV (51% of r²SCAN+rVV10's value), and agree on the sign."}, "rates": {"about": "log₁₀ of the passages a second of an atom at the upper landing, by Arrhenius's law with an assumed, and not calculated, attempt frequency of 10¹³ per second. It leaves out getting away on the far side, and the atom's leaving by easier ways.", "at_100_C": {"r²SCAN+rVV10": -7.0, "HSE06+rVV10": -5.8, "rev-vdW-DF2": -1.2, "RPBE": -2.5, "spread_in_decades": 5.8}, "at_400_C": {"r²SCAN+rVV10": 1.9, "HSE06+rVV10": 2.6, "rev-vdW-DF2": 5.1, "RPBE": 4.4, "spread_in_decades": 3.2}}, "landing_from_above": {"height_A": 1.75, "nearest_neighbours_A": {"S": [2.37, 2.37], "Zr": [2.88, 2.88, 3.22]}, "guest_hirshfeld_moment_muB": 4.18, "guest_bader_charge_e": 0.22, "largest_move_of_a_sheet_atom_A": 0.13, "cell_moment_muB": {"r²SCAN+rVV10": 4.0, "HSE06+rVV10": 4.0, "rev-vdW-DF2": 4.0, "RPBE": 4.0}, "about_the_moments": "On the finer k-mesh r²SCAN+rVV10 gives the cell 2.22 μB, so these moments, and the splitting of any levels, come partly from the coarser one.", "highest_filled_and_lowest_empty_level_from_the_upper_vacuum_eV": {"r²SCAN+rVV10": [-5.04, -4.93], "HSE06+rVV10": [-5.12, -4.78]}}, "top_of_the_path": {"height_A": 0.27, "nearest_neighbours_A": {"S": [2.39, 2.4], "Zr": [2.72, 2.75, 3.29]}, "guest_hirshfeld_moment_muB": 3.78, "guest_bader_charge_e": 0.51, "largest_move_of_a_sheet_atom_A": 0.94, "cell_moment_muB": {"r²SCAN+rVV10": 4.0, "HSE06+rVV10": 4.0, "rev-vdW-DF2": 4.0, "RPBE": 4.0}, "about_the_moments": "On the finer k-mesh r²SCAN+rVV10 gives the cell 2.89 μB, so these moments, and the splitting of any levels, come partly from the coarser one.", "highest_filled_and_lowest_empty_level_from_the_upper_vacuum_eV": {"r²SCAN+rVV10": [-5.19, -5.01], "HSE06+rVV10": [-5.27, -4.88]}, "energy_of_bending_the_sheet_alone_eV": 0.69}, "path": {"about": "From above to below, in r²SCAN+rVV10, without the finer mesh. Energies count from the landing from above, and the images' include the smearing's entropy.", "steps": [{"minimum_eV": 0.0, "height_A": 1.75, "nearest_neighbours_A": {"S": [2.37, 2.37], "Zr": [2.88, 2.88, 3.22]}}, {"hop": "climbed", "top_eV": 0.72, "images_height_A": [1.75, 1.83, 1.88, 1.95, 1.89, 1.83, 1.88, 1.94], "images_eV": [0.0, 0.28, 0.72, 0.6, 0.48, 0.28, 0.18, -0.01], "images_cell_moment_muB": [4.0, 2.0, 2.0, 4.0, 4.0, 4.0, 0.0, 0.0]}, {"minimum_eV": -0.01, "height_A": 1.94, "nearest_neighbours_A": {"S": [2.25, 2.29, 2.3], "Zr": [2.85, 2.91, 2.96]}}, {"hop": "climbed", "top_eV": 1.51, "images_height_A": [1.94, 1.79, 1.3, 0.7, 0.27, -0.55, -1.33, -1.81, -1.94], "images_eV": [-0.01, 0.21, 0.46, 0.97, 1.51, 0.98, 0.63, 0.2, -0.01], "images_cell_moment_muB": [0.0, 0.0, 4.0, 4.0, 4.0, 4.0, 0.0, 0.0, 0.0]}, {"minimum_eV": -0.01, "height_A": -1.94, "nearest_neighbours_A": {"S": [2.25, 2.29, 2.3], "Zr": [2.85, 2.91, 2.96]}}, {"hop": "a copy of another by symmetry", "top_eV": 0.72, "images_height_A": [-1.94, -1.88, -1.83, -1.89, -1.95, -1.88, -1.83, -1.75], "images_eV": [-0.01, 0.18, 0.28, 0.48, 0.6, 0.72, 0.28, 0.0], "images_cell_moment_muB": [0.0, 0.0, 4.0, 4.0, 4.0, 2.0, 2.0, 4.0]}, {"minimum_eV": 0.0, "height_A": -1.75, "nearest_neighbours_A": {"S": [2.37, 2.37], "Zr": [2.88, 2.88, 3.22]}}], "crosses_this_far_from_the_axis_A": 0.3}, "structures": {"about": "Cartesian positions in Å, from r²SCAN+rVV10, of the guest and of 24 of the sheet's atoms about its way.", "cell": [[14.714, 0.0, 0.0], [-7.357, 12.742, 0.0], [0.0, 0.0, 17.0]], "empty": ["Zr -1.08 1.88 0.00", "Zr -2.81 4.87 0.00", "S -0.90 3.76 1.49", "S -2.80 2.66 -1.49", "Zr 2.81 -4.87 0.00", "Zr 1.08 -1.88 0.00", "S 2.80 -2.66 1.49", "S 0.90 -3.76 -1.49", "Zr 3.03 1.75 -0.27", "S 4.54 0.57 1.35", "S 2.62 -0.50 -1.39", "Zr 0.93 4.80 -0.05", "S 2.76 3.65 1.35", "S 0.88 2.52 -1.39", "Zr 4.62 -1.59 -0.05", "S 4.75 2.74 -1.58", "S -4.75 -2.74 1.58", "Zr -4.62 1.59 0.05", "S -2.62 0.50 1.38", "S -4.54 -0.57 -1.35", "Zr -0.93 -4.80 0.05", "Zr -3.03 -1.75 0.27", "S -0.88 -2.52 1.39", "S -2.76 -3.65 -1.35"], "landing_from_above": ["Cr -0.50 -0.29 1.76", "Zr -1.01 1.88 -0.07", "Zr -2.82 4.85 -0.02", "S -0.89 3.74 1.46", "S -2.83 2.65 -1.49", "Zr 2.79 -4.86 -0.02", "Zr 1.12 -1.81 -0.07", "S 2.79 -2.64 1.46", "S 0.88 -3.78 -1.49", "Zr 2.94 1.70 -0.20", "S 4.53 0.54 1.38", "S 2.68 -0.51 -1.46", "Zr 0.93 4.83 -0.07", "S 2.73 3.65 1.37", "S 0.90 2.58 -1.46", "Zr 4.64 -1.61 -0.07", "S 4.68 2.70 -1.51", "S -4.73 -2.73 1.62", "Zr -4.61 1.60 0.03", "S -2.69 0.58 1.47", "S -4.51 -0.58 -1.34", "Zr -0.92 -4.79 0.03", "Zr -2.99 -1.73 0.32", "S -0.85 -2.62 1.47", "S -2.76 -3.62 -1.34"], "top_of_the_path": ["Cr 0.14 0.22 0.24", "Zr -1.18 2.35 -0.81", "Zr -2.84 4.92 -0.21", "S -0.93 3.74 1.15", "S -3.19 2.93 -2.01", "Zr 2.86 -4.97 0.16", "Zr 1.12 -2.30 0.73", "S 3.11 -2.93 1.93", "S 0.91 -3.73 -1.18", "Zr 3.00 1.82 -0.12", "S 4.58 0.64 1.50", "S 2.21 -0.55 -0.70", "Zr 0.95 4.88 -0.19", "S 2.68 3.72 1.38", "S 1.10 2.64 -1.66", "Zr 4.60 -1.64 0.29", "S 4.73 2.70 -1.50", "S -4.72 -2.70 1.52", "Zr -4.60 1.65 -0.28", "S -2.18 0.59 0.69", "S -4.54 -0.65 -1.46", "Zr -0.96 -4.90 0.21", "Zr -2.96 -1.81 0.18", "S -1.09 -2.68 1.71", "S -2.69 -3.71 -1.35"]}, "run_times": ["relaxation with r²SCAN+rVV10 in our DFT code (3 atoms): 7 s on 8 vCPUs (AMD EPYC).", "starting structures, relaxed by the learned potential PET-MAD-S 1.6 (46 atoms): 48 s on 4 vCPUs (AMD EPYC).", "r²SCAN+rVV10 relaxations in our DFT code, with searches for lower electronic states, 38 runs (46 to 47 atoms): 164 to 2,550 s each on 16 vCPUs (AMD EPYC, Intel Xeon).", "a search for resting places and paths, by the learned potential PET-MAD-S 1.6 (47 atoms): 717 s on 8 vCPUs (AMD EPYC).", "r²SCAN+rVV10 climbing elastic band in our DFT code, with a search for lower electronic states at its top, 11 runs (47 atoms): 571 to 5,995 s each on 16 vCPUs (AMD EPYC, Intel Xeon).", "single points in our DFT code, with searches for lower electronic states, by r²SCAN+rVV10, rev-vdW-DF2, RPBE, 7 runs (1 to 47 atoms): 35 to 1,967 s each on 16 vCPUs (AMD EPYC, AMD EPYC 9755, Intel Xeon, Intel Xeon 6975P-C).", "HSE06+rVV10 single point in our DFT code, started from r²SCAN+rVV10's, with searches for lower electronic states, 2 runs (47 atoms): 55 to 56 s each on one H100.", "single points in our DFT code, with searches for lower electronic states, by r²SCAN+rVV10 (46 atoms): 403 s on 16 vCPUs (AMD EPYC).", "HSE06+rVV10 single point in our DFT code, started from r²SCAN+rVV10's, with searches for lower electronic states, 2 runs (1 to 46 atoms): 17 to 44 s each on one H200.", "r²SCAN+rVV10 relaxation of the solid metal in our DFT code (2 atoms): 10 s on 8 vCPUs (AMD EPYC)."]}